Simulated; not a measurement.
{"formula": "WMoRh", "space_group": "I4mm", "property": "orbital make-up of the electronic states", "method": {"name": "r²SCAN, with Löwdin's projections of the states", "program": "our DFT code", "known_error": "In our tests on 61 crystals, our DFT code and VASP agreed within 0.05 eV on a centre and 1 point on a share nine times in ten, but another choice of orbitals often changes a share by 10 to 60% of itself, and typically moves a centre by 0.1 eV, or by 0.3 for an early metal's d and 0.7 for a metal's p."}, "notes": ["Our DFT code projects the states on free atoms' orbitals, made orthogonal by Löwdin's method, and our own script averages over energy, so counts and shares are approximate.", "A shell's centre is the mean energy of the middle 80% of its filled states, over all its element's atoms, and its marks are the means around their 10% and 90% points. Its count includes its share of the bonds, so a formally empty shell has one too.", "Energies are from the Fermi level, and states are counted down to −12 eV, or −17 for W 5d and Mo 4d. A shell may have gaps between its marks, so its centre is a mean and needn't be a level. Weight in a distant band can pull a mark far out, and the centre too.", "Densities of states are of both spins, and are converged to about 5%, except beside narrow peaks and in dips. Those at the Fermi level are averaged over about 0.1 eV, so beside a steep edge they take in its tail.", "The rest of the states lies in shells that aren't named, such as most elements' outer s, or in no orbital, as between the atoms. Most metals' empty p shells aren't projected on, so their neighbours' counts and shares take in part of that weight.", "These states are calculated without spin–orbit coupling, which would split W 5d."], "values": {"filled_shells": {"W 5d": {"electrons_per_atom": 4.9, "centre_eV": -2.96, "lower_mark_eV": -5.4, "upper_mark_eV": -0.8}, "Mo 4d": {"electrons_per_atom": 5.2, "centre_eV": -2.75, "lower_mark_eV": -5.1, "upper_mark_eV": -0.8}, "Rh 4d": {"electrons_per_atom": 8.2, "centre_eV": -3.26, "lower_mark_eV": -5.4, "upper_mark_eV": -1.1}}, "states_at_the_fermi_level_per_eV_per_atom": 0.39, "mean_states_per_eV_per_atom_in_ranges_from_the_fermi_level": {"−1.5 to 0 eV": 0.86, "−0.3 to 0 eV": 0.48, "0 to 0.3 eV": 0.35, "0 to 1.5 eV": 0.8}, "shares_at_the_fermi_level_percent": {"Mo 4d": 33, "W 5d": 28, "Rh 4d": 22, "the rest": 16}, "states_at_the_fermi_level_per_eV_per_atom_of_its_element": {"W 5d": 0.33, "Mo 4d": 0.39, "Rh 4d": 0.26}}, "structure": {"cell": {"a": 2.71, "c": 12.291}, "sites": [["W", "2a", 0, 0, 0], ["Mo", "2a", 0, 0, 0.3181], ["Rh", "2a", 0, 0, 0.6582]], "relaxed_in": "r²SCAN", "starting_structure": "a calculated one from the Alexandria database"}, "ground_state": {"method": "r²SCAN", "program": "our DFT code", "energy_above_hull_meV_per_atom": 102, "magnetic_order": "none"}, "notes_on_the_results": {"notes": ["Within 1.5 eV of the Fermi level the density of states, per eV and atom and averaged over about 0.1 eV, is highest (1.28) at +0.65 eV. Within 1.5 eV of the Fermi level it is lowest (0.35) at +0.20 eV.", "The remaining notes are on the crystal's structure and ground state.", "The crystal's relaxation began in space group Fmm2 with 3 atoms in the primitive cell, and ended within 0.03 Å of the higher symmetry of space group I4mm."]}, "run_times": {"this_property": ["Our DFT code, r²SCAN single point with density of states (3 atoms, 13×13×13 k-mesh, 25×25×25 k-mesh for the density of states): 93 s on 4 vCPUs (Intel Xeon)."]}}